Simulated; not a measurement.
{"material": "amorphous Fe₄₂B₃₃Co₂₅", "nominal_atomic_percent": {"B": 33.0, "Co": 25.0, "Fe": 42.0}, "how_its_cells_were_made": "The learned potential PET-OMat-S 1.0 cooled 4 melts of about 100 atoms (starting temperature 2600 to 2800 K) at 71 to 77 K/ps, with its pressure corrected to DFT's, to 45% of their starting temperature, and then to 300 K in a few ps. VASP, in r²SCAN at one k-point, with collinear spin from a ferromagnetic start, then relaxed each glass's atoms and volume at 0 K. So fast a quench leaves more disorder than a real glass has, and the composition may really crystallise or unmix.", "cell": "Number 3 of 4. One cell's values scatter about the glass's.", "atoms_in_the_cell": {"B": 33, "Co": 25, "Fe": 42}, "structure": {"method": "A learned potential's quench, relaxed in r²SCAN by VASP.", "cubic_cell_side_angstrom": 9.796, "positions_angstrom": {"B": [[9.17, 0.6, 7.79], [3.41, 0.68, 2.36], [6.02, 7.87, 5.29], [2.24, 0.58, 8.83], [4.65, 2.67, 9.09], [8.81, 4.95, 2.16], [8.79, 1.83, 6.72], [1.0, 4.54, 5.65], [6.06, 3.88, 2.55], [0.16, 6.59, 4.94], [0.95, 6.14, 6.47], [5.13, 7.44, 8.85], [0.19, 7.85, 0.08], [5.51, 0.81, 6.07], [8.49, 1.99, 3.46], [3.27, 6.7, 2.64], [7.36, 6.04, 7.12], [2.47, 9.21, 7.39], [8.8, 8.75, 7.37], [3.42, 3.18, 0.59], [8.27, 3.38, 6.41], [5.86, 3.77, 4.35], [4.01, 3.18, 7.11], [6.37, 3.6, 9.09], [6.85, 0.0, 1.58], [3.3, 3.66, 4.01], [6.71, 9.5, 5.24], [0.74, 5.13, 8.44], [5.08, 6.92, 2.48], [3.69, 6.43, 8.42], [5.17, 0.72, 1.8], [1.25, 0.31, 4.86], [1.5, 3.85, 4.05]], "Co": [[3.74, 1.09, 0.37], [4.23, 2.58, 2.43], [8.56, 1.35, 1.36], [5.12, 4.14, 0.81], [4.69, 4.58, 8.26], [8.76, 6.29, 0.63], [8.07, 2.23, 8.67], [6.58, 5.77, 9.17], [6.23, 1.77, 0.39], [7.83, 0.07, 3.49], [7.23, 0.3, 7.17], [3.31, 8.52, 9.1], [6.46, 7.81, 0.78], [6.54, 2.0, 2.83], [1.63, 6.87, 8.42], [8.82, 5.25, 5.94], [0.69, 5.75, 2.87], [1.2, 1.02, 6.85], [6.54, 4.28, 6.38], [2.37, 1.78, 3.76], [4.61, 5.09, 3.18], [0.72, 9.08, 8.49], [6.96, 7.87, 8.05], [5.9, 2.31, 7.53], [2.58, 4.95, 9.63]], "Fe": [[1.82, 2.1, 1.38], [6.5, 8.11, 3.24], [7.13, 1.96, 5.21], [3.88, 1.06, 7.62], [8.04, 7.73, 5.67], [2.49, 4.91, 7.2], [1.77, 7.03, 1.23], [4.26, 7.41, 4.41], [2.45, 2.75, 8.57], [5.34, 6.48, 6.86], [2.38, 2.85, 5.92], [5.01, 8.81, 6.85], [6.75, 5.75, 1.95], [6.42, 5.93, 4.68], [8.39, 6.52, 3.51], [8.21, 9.44, 9.5], [0.43, 1.6, 9.33], [0.26, 8.29, 3.81], [2.53, 4.48, 2.16], [4.29, 4.76, 5.59], [8.79, 8.44, 1.78], [0.34, 4.11, 0.44], [3.06, 7.28, 6.51], [5.03, 0.28, 3.93], [5.56, 9.55, 9.27], [0.15, 3.24, 2.64], [0.37, 0.76, 3.03], [0.9, 8.29, 6.14], [4.62, 2.38, 5.19], [7.68, 3.67, 1.05], [2.39, 5.78, 4.54], [8.37, 4.56, 8.41], [1.51, 9.45, 1.08], [9.13, 6.84, 8.04], [7.9, 3.98, 3.83], [3.21, 0.07, 5.54], [4.15, 8.62, 1.71], [4.29, 6.37, 0.66], [9.04, 0.2, 5.45], [2.5, 8.86, 3.46], [0.38, 3.4, 7.39], [0.04, 2.63, 5.01]]}}, "density": {"method": "The volume that VASP's r²SCAN gave after the learned potential's quench.", "known_error": "Against 31 measured amorphous metals it was 3% high on average, and its root-mean-square error in a change was 9%.", "g_per_cm3": 7.38}}